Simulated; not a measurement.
{"formula": "Ba4InSn3", "space_group": "Pmm2", "property": "Mössbauer parameters", "of": {"nucleus": "119Sn"}, "method": {"name": "r²SCAN", "program": "dft", "known_error": "In our tests its isomer shifts missed 27 measured ones by 0.12 mm/s on average, and its splittings were typically a quarter off, and too large for tin(II)."}, "notes": ["The parameters are for atoms at rest. Velocities are for the γ ray of 23.87 keV. The splitting has the sign of eQVzz, for the excited level's tabulated quadrupole moment Q of −132 mb (Stone, IAEA, INDC(NDS)-0833, 2021). A site's number counts its element's sites in the structure's order.", "The isomer shift is against CaSnO₃ or SnO₂, from the density at the nucleus by a straight line that is fitted to the measured shifts of 27 sites. How well it ranks similar crystals hasn't been tested.", "Spin–orbit coupling is left out, which can move the gradients at and beside In and Sn. In our tests it moved some heavy elements' by next to nothing, and Bi's in Bi₂Se₃ by over half.", "Where the asymmetry is near 1, the signs and Vzz's axis say little."], "values": {"sites": {"Sn1": {"isomer_shift_mm_per_s": 2.03, "quadrupole_splitting_mm_per_s": 1.73, "Vzz_1e21_V_per_m2": -19.4, "asymmetry": 0.7, "Vzz_axis": "along b"}, "Sn2": {"isomer_shift_mm_per_s": 1.96, "quadrupole_splitting_mm_per_s": 0.78, "Vzz_1e21_V_per_m2": -8.35, "asymmetry": 0.87, "Vzz_axis": "along b"}, "Sn3": {"isomer_shift_mm_per_s": 2.04, "quadrupole_splitting_mm_per_s": 1.74, "Vzz_1e21_V_per_m2": -19.6, "asymmetry": 0.66, "Vzz_axis": "along b"}}, "mean_isomer_shift_mm_per_s": 2.01}, "structure": {"cell": {"a": 4.762, "b": 5.31, "c": 12.83}, "sites": [["Ba", "1a", 0, 0, 0], ["Ba", "1b", 0, 0.5, 0.4952], ["Ba", "1c", 0.5, 0, 0.2698], ["Ba", "1d", 0.5, 0.5, 0.7707], ["In", "1a", 0, 0, 0.7033], ["Sn", "1b", 0, 0.5, 0.2046], ["Sn", "1c", 0.5, 0, 0.5618], ["Sn", "1d", 0.5, 0.5, 0.0635]], "relaxed_in": "r²SCAN", "starting_structure": "a calculated one, made by putting other elements into a structure from the Materials Project or the Crystallography Open Database and relaxing it with the learned potential PET-OMat"}, "ground_state": {"method": "r²SCAN", "program": "dft", "energy_above_hull_meV_per_atom": 10, "magnetic_order": "none"}, "notes_on_the_results": {"notes": ["By Löwdin's projections, Sn1's valence shell holds 1.41 s and 2.94 p electrons, of which the p orbital along the axis of Vzz holds 1.17 electrons, and the two across it 0.89 each on average; Sn2's valence shell holds 1.36 s and 3.03 p electrons, of which the p orbital along the axis of Vzz holds 1.11 electrons, and the two across it 0.96 each on average; Sn3's valence shell holds 1.41 s and 2.94 p electrons, of which the p orbital along the axis of Vzz holds 1.17 electrons, and the two across it 0.88 each on average. These counts move charge from anions to cations, so they compare only between sites with like neighbours, and to about 0.03 electron. In our tests such counts followed large changes of a gradient, but not always those of about 10%. In a few test crystals an s electron was worth about +3.6 mm/s of shift, and a p electron −0.4."]}, "run_times": {"this_property": ["r²SCAN single point with electric field gradients, 2 runs (8 atoms): 21 s (616 k-points) and 35 s (1,248 k-points) on 16 vCPUs (AMD EPYC).", "r²SCAN single point (8 atoms, 288 k-points): 55 s on 4 vCPUs (AMD EPYC).", "Together these used 19 vCPU-minutes."]}}